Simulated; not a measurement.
{"formula": "WPt5Zn4", "space_group": "P4/mmm", "property": "relaxed structure and formation energy", "method": {"name": "r²SCAN", "program": "our DFT code", "known_error": "On alloys and other crystals with few anions or none in our tests, it missed measured formation enthalpies by 0.05 eV per atom and volumes by 1.5% on average. Its competing phases and elements may have used any of our builds. Put on one zero, their energies agreed within 0.13 meV per atom in nine of ten, but about one magnetic run in fifty ended in another state."}, "notes": ["A learned potential took the relaxation's first steps, and DFT finished it. No distortion of lower symmetry was looked for, except any that an order of spins or orbitals brings, so the crystal may be unstable against one.", "The values with spin–orbit coupling rest on a further run, with no atom moved. All the others leave it out. In our tests on six compounds, our DFT code and VASP differed by 0.01 eV per atom on average in the coupling's effect on the formation energy.", "The hull is built from a list of measured and predicted phases of these elements, in the same method. Most of those were relaxed by a learned potential and then loosely by DFT, which in a few left the potential's cell as it was.", "In our tests the cohesive energies of 22 transition metals missed by 0.4 eV per atom on average, and a compound carries its elements' errors in proportion.", "The states at the Fermi level are averaged over about 0.1 eV.", "A label such as Pt1 counts that element's sites, in the structure's order.", "The formation energy is relative to bcc W, fcc Pt and hcp Zn.", "Our list of phases has no other structure of this formula, so none was compared."], "values": {"formation_energy_eV_per_atom": -0.54, "energy_above_hull_meV_per_atom": 18, "cohesive_energy_eV_per_atom": 4.77, "band_gap_eV": 0.0, "states_at_fermi_level_per_eV_per_atom": 0.28, "unenhanced_sommerfeld_coefficient_mJ_per_K2_per_mol_of_atoms": 0.65, "density_g_per_cm3": 16.39, "volume_Å3_per_atom": 14.39, "magnetic_order": "none", "formation_energy_with_spin_orbit_eV_per_atom": -0.511, "band_gap_with_spin_orbit_eV": 0.0, "states_at_fermi_level_with_spin_orbit_per_eV_per_atom": 0.28, "dimensions_of_bonding": 3, "is_polar": false, "nearest_neighbours_Å": {"Pt–Zn": 2.67, "W–Pt": 2.76}, "neighbours": {"W": "8 Pt at 2.76 Å and 4 W at 2.81 Å [cuboctahedron]", "Pt1": "8 Zn at 2.67 Å and 4 Pt at 2.81 Å [cuboctahedron]", "Pt2": "4 Zn at 2.73 Å, 4 W at 2.76 Å and 4 Pt at 2.81 Å [cuboctahedron]", "Pt3": "8 Zn at 2.67 Å and 4 Pt at 2.81 Å [cuboctahedron]", "Zn1": "8 Pt (4 at 2.67 and 4 at 2.73 Å) and 4 Zn at 2.81 Å [cuboctahedron]", "Zn2": "8 Pt at 2.67 Å and 4 Zn at 2.81 Å [cuboctahedron]"}, "shortest_distances_of_other_pairs_Å": {"W–Zn": 3.79}, "lowest_mixture_of_other_formulas": [{"formula": "PtZn", "space_group": "P4/mmm", "share_of_atoms": 0.8, "formation_energy_eV_per_atom": -0.632, "structure_is_from": "the Materials Project"}, {"formula": "WPt2", "space_group": "Immm", "share_of_atoms": 0.15, "formation_energy_eV_per_atom": -0.348, "structure_is_from": "the Materials Project"}, {"formula": "W", "share_of_atoms": 0.05}], "energy_above_that_mixture_meV_per_atom": 18}, "structure": {"cell": {"a": 2.807, "c": 18.274}, "sites": [["W", "1a", 0, 0, 0], ["Pt", "1d", 0.5, 0.5, 0.5], ["Pt", "2h", 0.5, 0.5, 0.1051], ["Pt", "2h", 0.5, 0.5, 0.3049], ["Zn", "2g", 0, 0, 0.2076], ["Zn", "2g", 0, 0, 0.4024]], "relaxed_in": "r²SCAN", "before_relaxation": {"source": "a calculated one from the Alexandria database", "space_group": "P4/mmm", "cell": {"a": 2.825, "c": 18.59}, "sites": [["W", "1a", 0, 0, 0], ["Pt", "1d", 0.5, 0.5, 0.5], ["Pt", "2h", 0.5, 0.5, 0.1042], ["Pt", "2h", 0.5, 0.5, 0.3043], ["Zn", "2g", 0, 0, 0.2068], ["Zn", "2g", 0, 0, 0.4019]]}}, "notes_on_the_results": {"notes": ["No lower state came from starting with parallel or opposed spins. The first, coarse run had moments, which died in the relaxation."]}, "run_times": {"relaxation_and_ground_state": ["The learned potential PET-MAD, first guess at the structure, which DFT may not use (10 atoms): 10 s on 4 vCPUs (AMD EPYC).", "Our DFT code, r²SCAN single point, 10 runs: from 9 s (10 atoms, 324 k-points, light settings) to 28 s (20 atoms, 121 k-points, spin-polarised, light settings) on 4 vCPUs, summing to 2.3 min.", "Our DFT code, r²SCAN single point, 3 runs (20 atoms, spin-polarised, light settings): from 13 s (128 k-points) to 21 s (162 k-points) on 16 vCPUs (AMD EPYC), summing to 50 s.", "Our DFT code, r²SCAN relaxation, 2 runs (10 atoms, 324 k-points, spin-polarised, 6 steps): 14 to 16 s each on 16 vCPUs (AMD EPYC).", "Our DFT code, r²SCAN single point with band energies (10 atoms, 392 k-points, bands at 181 k-points): 12 s on 16 vCPUs (AMD EPYC).", "Our DFT code, r²SCAN single point with density of states (10 atoms, 162 k-points, 1,296-point k-mesh for the density of states): 20 s on 4 vCPUs (Intel Xeon).", "Our DFT code, r²SCAN+SOC single point with density of states (10 atoms, 162 k-points, 1,296-point k-mesh for the density of states): 26 s on 16 vCPUs (AMD EPYC).", "Together these used 43 vCPU-minutes."]}}